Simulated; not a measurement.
{"formula": "Sr2NiReO6", "space_group": "I4/m", "property": "surface energy and work function", "of": {"face": "(1 1 0)", "termination": "half a plane of Sr2O2, with O at 1.63 Å, NiReO2 at 1.90 Å, O at 2.17 Å, Sr2O2 at 3.83 Å and O at 5.50 Å beneath it as cut"}, "method": {"name": "r²SCAN on a slab", "program": "dft"}, "notes": ["The cut leaves half of one plane on each side, and a face that ends in a whole plane can have very different values.", "The cut breaks 38.4 Sr–O (2.60 to 3.00 Å) and 6.4 Ni–O (2.02 Å) bonds per nm², for the two new faces together.", "In r²SCAN+U (U = 2.4 eV on Ni) the crystal is a metal. Here it's relaxed and cut without the U, since our slabs can't be started from the orbitals that it fills with one. The slab's d or f electrons may still have settled in other orbitals than the crystal's, which isn't checked directly.", "The slab is bare and stoichiometric. A learned potential (PET-OMat) chose its cut and starting positions, from which r²SCAN relaxed it.", "The values leave out spin–orbit coupling.", "The remaining notes are on the crystal's structure and ground state.", "Without a U, r²SCAN can turn an insulating oxide or halide with moments into a metal.", "The magnetic orders were compared without spin–orbit coupling, which is strong on Re, and can change which is lowest.", "r²SCAN can give a metal moments that are too large, or that the real one lacks, and can choose the wrong order."], "caution": "Some of these results are doubtful; see the notes after them.", "values": {"surface_energy_J_per_m2": null, "work_function_eV": null}, "structure": {"cell": {"a": 5.502, "c": 8.001}, "sites": [["Sr", "4d", 0, 0.5, 0.25], ["Ni", "2a", 0, 0, 0], ["Re", "2b", 0, 0, 0.5], ["O", "4e", 0, 0, 0.2571], ["O", "8h", 0.2228, 0.2935, 0]], "relaxed_in": "r²SCAN", "starting_structure": "a measured one from the Crystallography Open Database", "slab": {"atoms": 40, "thickness_A": 15.5, "surface_cell": {"a": 5.59, "b": 5.59, "gamma": 88.7}}}, "ground_state": {"method": "r²SCAN", "program": "dft", "energy_above_hull_meV_per_atom": 8, "magnetic_order": "ferromagnetic", "kind_of_order_is_decided_in_this_method": false}, "notes_on_the_results": {"notes": ["The slab, or the cell that it's set against, may not have kept the crystal's state of spins and orbitals. So its figures are unreliable, and none is given as a value.", "The remaining notes are on the crystal's structure and ground state.", "The magnetic order is undecided, since the lowest states are too close to rank with confidence.", "A distortion to a lower symmetry strains the crystal by up to 0.6% and shifts atoms by up to 0.01 Å, which is averaged out in the structure that is given."], "on_the_method": {"known_error": "None applies, since it gives no value."}}, "run_times": {"this_property": ["The learned potential PET-OMat, first guess at the structure, which DFT may not use (20 atoms): 8 s on 4 vCPUs (AMD EPYC).", "The learned potential PET-OMat, screening and relaxations of candidate slabs, 4 runs: from 1.9 min (at most 96 atoms, 1 face) to 9.4 min (at most 157 atoms, 6 faces) on 16 vCPUs (AMD EPYC), summing to 19 min.", "r²SCAN relaxation in a fixed cell, 4 runs (spin-polarised, cell with vacuum): from 22 min (40 atoms, 49 k-points, 8 steps) to 75 min (60 atoms, 28 k-points, 13 steps) on 16 vCPUs, summing to 3.4 h.", "r²SCAN relaxation in a fixed cell, 2 runs (spin-polarised, cell with vacuum): 25 min (60 atoms, 25 k-points, 9 steps) and 89 min (40 atoms, 49 k-points, 12 steps) on 32 vCPUs (AMD EPYC).", "r²SCAN single point, 9 runs (spin-polarised): from 5.3 min (20 atoms, 900 k-points) to 44 min (60 atoms, 60 k-points, cell with vacuum) on 16 vCPUs, summing to 2.4 h.", "r²SCAN single point with band energies (60 atoms, 60 k-points, bands at 22 k-points, spin-polarised, cell with vacuum): 28 min on 16 vCPUs (Intel Xeon).", "r²SCAN relaxation in a fixed cell, with its SCF unconverged (40 atoms, 49 k-points, spin-polarised, cell with vacuum, 5 steps): 37 min on 16 vCPUs (AMD EPYC).", "Together these used 176 vCPU-hours.", "These runs were for 6 cuts of its faces together."]}}